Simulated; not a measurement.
{"formula": "Sr3YbIrO6", "space_group": "R-3c", "property": "magnetic ground state among collinear orders", "method": {"name": "r²SCAN", "program": "dft", "known_error": "On compounds of Ce, Yb and the actinides in our tests, it told rightly whether a magnet has a net moment or is an antiferromagnet in 29 of 41, and gave moments to 30 of 43 that have no magnetic order. Its competing phases and elements may have used any of our builds. Put on one zero, their energies agreed within 0.13 meV per atom in nine of ten, but about one magnetic run in fifty ended in another state."}, "notes": ["The moments are spins alone, and a site's is that within a sphere whose radius is about 0.4 of its atom's shortest bond.", "The values with spin–orbit coupling rest on a further run, with no atom moved and the spins started along c. All the others leave it out.", "r²SCAN binds trivalent Yb too weakly, by about 0.6 eV for each Yb atom beyond its usual error, and divalent YbCl₂ by 0.4, in our tests against measurement. It also puts Yb's filled 4f levels too high, which narrows the gap of a compound of divalent Yb or closes it.", "Beside the open 4f shell of trivalent Ce, Eu or Yb, the gap in r²SCAN usually opens at the 4f levels, and was 4 to 8 times too narrow in our tests on five oxides."], "caution": "Some of these results are doubtful; see the notes after them.", "structure": {"cell": {"a": 9.756, "c": 11.337}, "sites": [["Sr", "18e", 0.3684, 0, 0.25], ["Yb", "6a", 0, 0, 0.25], ["Ir", "6b", 0, 0, 0], ["O", "36f", 0.0225, 0.1784, 0.3867]], "relaxed_in": "r²SCAN", "starting_structure": "a guess, made by putting other elements into another crystal's structure, and relaxing or resizing it with learned potentials"}, "values": {"magnetic_order": "antiferromagnetic", "kind_of_order_is_decided_in_this_method": false, "net_moment_μB_per_formula_unit": 0.0, "site_moments_μB": {"Yb": [0.77, -0.77]}, "with_spin_orbit": {"sizes_of_spin_moments_μB": {"Yb": 0.68}}, "without_it_on_the_same_k_points": {"sizes_of_spin_moments_μB": {"Yb": 0.77}}, "list_of_orders": [{"order": "the ground state's order (spins opposed in all of the Yb–Yb pairs at 5.67 Å, all at 5.94 Å and none at 6.78 Å)", "energy_meV_per_magnetic_atom": -15.0}, {"order": "spins opposed in all of the Yb–Yb pairs at 5.67 Å, 1/3 at 5.94 Å and 2/3 at 6.78 Å", "energy_meV_per_magnetic_atom": -15.0}, {"order": "spins opposed in half of the Yb–Yb pairs at 5.67 Å, half at 5.94 Å and 1/3 at 6.78 Å", "energy_meV_per_magnetic_atom": -8.2}, {"order": "spins opposed in half of the Yb–Yb pairs at 5.67 Å, half at 5.94 Å and all at 6.78 Å", "energy_meV_per_magnetic_atom": -8.1}, {"order": "parallel spins", "energy_meV_per_magnetic_atom": 0}]}, "ground_state": {"method": "r²SCAN", "program": "dft", "energy_above_hull_meV_per_atom": 0}, "notes_on_the_results": {"notes": ["By their coarse meshes of k-points, the list's energies can be several meV off.", "The magnetic order is undecided, since the states that were compared may fill their orbitals differently. The values are for the one that ends lowest. Spins are opposed in all of the Yb–Yb pairs at 5.67 Å and in all at 5.94 Å. The spins form alternating (101) layers, 3.4 Å apart.", "This is the lowest state found from seven collinear starts. The list's distances and energies, per Yb, are from rougher runs with fewer k-points, on the structure relaxed from parallel spins. With the full k-points, and relaxed only where that promised a gain, this state lies 15.0 meV per Yb below parallel spins. Relaxing this order promised next to no gain, so its structure is the one to which the parallel start relaxed. The list leaves out further states, from −0.1 up.", "In our runs on such 4f spins, the parallel order and the best opposed one mostly lie within a few meV, so a difference this large probably comes from another filling of the 4f orbitals. So the order is in doubt."]}}